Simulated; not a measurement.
{"formula": "Ca4Al2Si2O11", "space_group": "C2", "property": "point defect", "of": {"defect": "Li on Ca's site", "site": ["Ca", "2a", 0, 0, 0]}, "method": {"name": "DD-RSH-CAM supercell at one k-point, with the atoms held where r²SCAN left them after a search in PBEsol, and corrected for its size", "program": "VASP 6.6.1, with our DFT code for the band gap and the permittivities, and pydefect 0.10.1 for the correction", "known_error": "Four deep acceptors' levels were 0.4 to 1.2 eV deeper than measured."}, "notes": ["VASP then ran DD-RSH-CAM on four of the defect's structures and on the perfect cell, with the atoms held. Those are the states that were stable in r²SCAN or might become so, and the hybrid hasn't tested any other charge. The valence-band top is the perfect cell's highest level, moved by r²SCAN's step from its k-point to the true top, and the gap of 8.4 eV is DD-RSH-CAM's by our DFT code. DD-RSH-CAM's share of exact exchange falls from 100% at short range to 31% at long range, which is the inverse of the crystal's electronic permittivity, and is half way between at 0.3 Å.", "This Li has no valence electron left to give once the defect's charge is −1, so at +1 the further holes are on the host's atoms. Only the nearest neighbours are listed, so longer bonds may be left out.", "The remaining notes are on the crystal's structure and ground state.", "The gap in r²SCAN is typically 20 to 30% too narrow, by our tests."], "caution": "Some of these results are doubtful; see the notes after them.", "values": {"host_band_gap_eV": 8.38, "stable_charges": [1, 0, -1], "further_charges_may_be_stable": true, "transition_levels": [{"charges": "+1/0", "above_valence_band_eV": 1.09, "below_conduction_band_eV": 7.29}, {"charges": "0/-1", "above_valence_band_eV": 2.17, "below_conduction_band_eV": 6.21}]}, "structure": {"cell": {"a": 9.146, "b": 5.206, "c": 9.125, "beta": 109.52}, "sites": [["Ca", "2a", 0, 0, 0], ["Ca", "2b", 0, 0.5685, 0.5], ["Ca", "4c", 0.2382, 0.5061, 0.2215], ["Al", "4c", 0.1277, 0.507, 0.8793], ["Si", "4c", 0.1095, 0.0157, 0.3389], ["O", "2a", 0, 0.5334, 0], ["O", "4c", 0.0163, 0.7931, 0.7535], ["O", "4c", 0.0203, 0.2893, 0.2812], ["O", "4c", 0.1662, 0.9541, 0.5193], ["O", "4c", 0.2249, 0.2251, 0.9906], ["O", "4c", 0.2483, 0.9957, 0.2622]], "relaxed_in": "r²SCAN", "starting_structure": "a calculated one from the Materials Cloud three-dimensional crystals database, as copied in the data set Massive Atomic Diversity"}, "ground_state": {"method": "r²SCAN", "program": "our DFT code", "energy_above_hull_meV_per_atom": 34, "magnetic_order": "none"}, "notes_on_the_results": {"notes": ["Charges from +1 to −1 were calculated, in a supercell of 76 atoms whose images lie 10.4 Å apart. There, at one mean-value k-point, away from Γ, VASP relaxed 15 defect structures with PBEsol, and then, with r²SCAN, the best at each charge that the defect held. A relaxation stops, often at its first step in the second functional, once it is predicted to gain under 4 meV more in the first or 8 meV in the second, and that gain is counted. One that runs out of steps may have up to 50 meV left. The size correction (after Kumagai and Oba) uses a static permittivity of 11.6 to 19.1 by axis. Of three sites it is on the one that is lowest at a charge of −1, by 0.22 and 0.33 eV in PBEsol. Its other charges were started only there, and on another site its levels may differ.", "As the Fermi level rises through the gap, the defect's charge goes from +1 to 0, then −1. (+1/0) lies 1.09 eV above the valence-band top and 7.29 eV below the conduction-band bottom. (0/−1) lies 2.17 eV above the valence-band top and 6.21 eV below the conduction-band bottom.", "Counting from the valence-band top, the study from r²SCAN's energies, in HSE06's gap of 6.6 eV, has (0/−1) at 1.41 eV. That puts (0/−1) 5.16 eV below HSE06's conduction-band bottom. That study's energy at a charge of 0 isn't plain r²SCAN's, whose self-interaction tends to spread a carrier. The trapped hole's energy is taken from its orbital, as calculated in the same structure without that carrier.", "At a charge of −1, it has 5 O at 2.09 to 2.43 Å and 2 Si at 2.93 to 2.99 Å, where Ca had 10 O at 2.39 to 2.87 Å and 2 Si at 2.92 Å (of which 5 O are now 2.81 to 3.31 Å away), and lies 0.7 Å off the site. At a charge of 0, with one unpaired electron and 76% of the atoms' spin on one O, it has 5 O at 2.02 to 2.50 Å and 2 Si at 2.92 to 3.01 Å, where Ca had 10 O at 2.39 to 2.87 Å and 2 Si at 2.92 Å (of which 5 O are now 2.75 to 3.33 Å away), and lies 0.8 Å off the site. At a charge of +1, it has 7 O at 2.17 to 2.74 Å and 2 Si at 2.84 to 2.97 Å, where Ca had 10 O at 2.39 to 2.87 Å and 2 Si at 2.92 Å (of which 3 O are now 2.93 to 3.38 Å away), and lies 0.6 Å off the site, and one O atom has moved 1.3 Å off its site, and two O have formed a bond of 1.53 Å.", "At a charge of +1, DD-RSH-CAM leaves a force of 1.7 eV/Å, net of any in the perfect cell, on an atom, so that state might gain up to some tenths of an eV by relaxing. With self-interaction taken out, the study in r²SCAN traps a hole 1.41 eV from the valence-band top, at a charge of 0. Methods can differ by half an eV or more on such a carrier, even on one structure.", "No starting structure put a second hole into the first one's distortion, so a state with two may lie lower than any here, which would deepen its level or add one.", "In the study in r²SCAN, the last hole at a charge of +1 is bound hardly more deeply, if at all, than one that traps itself in the perfect crystal, which gains 0.83 eV with its self-interaction avoided. So it may belong or pass to the host, and that charge may not be stable. In our tests on nine oxides of Zn, Cd or main-group metals, DD-RSH-CAM's gap was always wider than the measured one, by 0.7 eV on average. So this gap may be too wide, and levels may lie nearer one edge or both than is given."]}, "run_times": {"this_property": ["Our DFT code, r²SCAN DFPT permittivity and Born charges with their ground state (19 atoms, 64 k-points, further k-points of its own for the field's response): 18 s on 16 vCPUs (AMD EPYC).", "Our DFT code, RPA@r²SCAN dielectric matrix at one q-point with its ground state (19 atoms, 3 k-points, 854 empty bands, 150 eV screening cutoff): 18 s on 16 vCPUs (AMD EPYC).", "Our DFT code, DD-RSH-CAM single point (19 atoms, 24 k-points): 47 s on 16 vCPUs (AMD EPYC).", "Our DFT code, DD-RSH-CAM's screened stand-in single point with band energies (19 atoms, 24 k-points, bands at 1 k-point): 66 s on 16 vCPUs (AMD EPYC).", "Our DFT code, r²SCAN single point (19 atoms, 64 k-points): 16 s on 4 vCPUs (AMD EPYC).", "Our DFT code, HSE06 single point with band energies (19 atoms, 24 k-points, bands at 1 k-point): 52 s on 16 vCPUs (AMD EPYC).", "Our DFT code, r²SCAN single point with band energies (19 atoms, 98 k-points, bands at 4 k-points): 20 s on 4 vCPUs (AMD EPYC).", "Our DFT code, r²SCAN DFPT Γ-point phonons, permittivity and Born charges with their ground state (19 atoms, 64 k-points, further k-points of its own for the field's response): 36 s on 16 vCPUs (AMD EPYC).", "pydefect, finite-size charge corrections, 33 runs: 2 to 5 s each on 4 vCPUs, summing to 89 s.", "Its runs, timed or not, include those on the perfect crystal, and the semilocal search for the defect's structures."]}}